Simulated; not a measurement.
{"material": "amorphous Ti₄₅Ta₃₈Ba₁₇ oxide", "nominal_atomic_percent": {"Ba": 5.63, "O": 66.89, "Ta": 12.58, "Ti": 14.9}, "how_its_cells_were_made": "The learned potential PET-MAD-S 1.6 cooled 6 melts of about 98 atoms (starting temperature 4100 to 4400 K) at 90 to 97 K/ps, with its pressure corrected to DFT's, to 45% of their starting temperature, and then to 300 K in a few ps. VASP, in r²SCAN+rVV10 without spin, then relaxed each glass's atoms and volume at 0 K. Springs kept the hot anions from pairing. So fast a quench leaves more disorder than a real glass has, and the composition may really crystallise or unmix.", "cell": "Number 2 of 6. One cell's values scatter about the glass's.", "atoms_in_the_cell": {"Ba": 5, "O": 65, "Ta": 12, "Ti": 15}, "structure": {"method": "A learned potential's quench, last relaxed in r²SCAN+rVV10 by our DFT code.", "cubic_cell_side_angstrom": 10.897, "positions_angstrom": {"Ba": [[10.07, 10.88, 6.61], [2.32, 5.0, 2.89], [5.16, 5.48, 6.25], [7.18, 8.37, 8.49], [6.88, 2.71, 2.18]], "O": [[6.98, 8.19, 2.04], [8.34, 4.39, 6.06], [6.6, 6.1, 4.1], [3.17, 2.99, 0.32], [2.96, 4.36, 5.38], [3.81, 7.98, 5.87], [10.41, 6.6, 0.94], [6.08, 2.76, 5.05], [1.96, 3.09, 7.77], [3.45, 7.51, 9.74], [5.55, 9.43, 0.04], [6.52, 10.74, 8.68], [1.82, 7.35, 7.64], [7.61, 10.76, 0.9], [8.87, 2.34, 7.99], [8.06, 6.97, 10.49], [0.19, 3.32, 9.72], [8.93, 6.77, 3.4], [9.36, 3.77, 3.49], [5.94, 0.45, 3.34], [7.2, 7.3, 6.25], [4.13, 6.9, 3.45], [8.99, 4.34, 10.5], [3.81, 1.63, 6.6], [4.65, 6.65, 0.86], [5.24, 0.84, 1.01], [3.55, 10.38, 4.53], [0.31, 10.63, 0.87], [9.52, 0.83, 2.96], [4.35, 9.23, 2.22], [1.05, 8.94, 5.64], [1.31, 1.0, 5.48], [1.93, 5.12, 10.34], [7.24, 2.09, 10.21], [0.34, 3.52, 5.58], [9.16, 8.82, 4.89], [5.7, 6.36, 9.14], [0.39, 8.67, 10.39], [4.73, 1.37, 9.56], [4.91, 4.37, 2.65], [0.28, 4.04, 1.43], [4.03, 4.16, 8.94], [9.49, 8.95, 1.67], [8.38, 1.47, 5.48], [2.87, 10.16, 10.68], [3.36, 2.03, 4.23], [5.8, 0.07, 6.16], [10.6, 6.16, 9.1], [2.79, 0.78, 2.02], [9.7, 8.51, 7.8], [2.31, 7.93, 1.23], [6.06, 2.31, 7.62], [10.21, 0.66, 9.49], [1.08, 9.91, 3.07], [1.04, 2.16, 3.2], [5.72, 4.38, 10.81], [7.33, 5.55, 1.51], [9.5, 1.93, 0.79], [3.76, 9.96, 7.75], [1.93, 1.37, 9.84], [1.15, 9.8, 8.26], [6.06, 8.87, 4.26], [0.61, 7.45, 3.14], [7.06, 4.34, 8.65], [10.61, 6.23, 5.53]], "Ta": [[4.22, 5.8, 10.06], [7.63, 2.69, 6.52], [10.85, 5.1, 10.65], [2.23, 2.78, 5.95], [2.04, 0.45, 3.79], [8.56, 7.17, 1.6], [0.66, 8.63, 1.61], [5.03, 1.19, 4.86], [3.44, 1.12, 0.35], [10.37, 2.63, 2.42], [0.28, 7.91, 8.64], [5.62, 6.01, 2.52]], "Ti": [[3.84, 8.62, 0.28], [4.31, 8.6, 4.19], [9.4, 2.35, 9.71], [6.38, 0.42, 10.36], [2.5, 8.83, 6.85], [9.4, 10.89, 1.42], [2.16, 3.3, 9.57], [4.85, 0.46, 7.71], [7.57, 7.72, 4.64], [6.0, 9.9, 2.01], [7.33, 5.3, 10.27], [0.92, 10.66, 9.9], [5.78, 3.15, 9.26], [9.91, 4.6, 5.15], [10.71, 7.87, 4.74]]}}, "density": {"method": "The volume that VASP's r²SCAN+rVV10 gave after the learned potential's quench.", "known_error": "It was 4% from the measured density (root mean square) in 45 oxide glasses and dense films.", "g_per_cm3": 5.92}, "thermal_conductivity": {"method": "Calculated by the harmonic theory of Allen and Feldman, in r²SCAN+rVV10 without spin, by our plane-wave PAW DFT code. That relaxed the cell's atoms again at its volume, to 0.003 eV/Å, and found its force constants by perturbation theory, at 500 eV and Γ. They were interpolated to 4×4×4 wavevectors, with the long-ranged forces of the Born charges. A mode's diffusivity sums its couplings to the others by the heat flux, and we gave that sum's delta function a Gaussian's standard deviation of 1.2 meV, which is four spacings of the lower half of the modes. The modes have Bose–Einstein statistics, and the structure is frozen at every temperature. Anharmonicity, the long free paths of sound waves, any electrons' heat and a film's interfaces are left out.", "known_error": "It usually reads low, and it failed its check on films. For about 55 bulk oxide glasses at room temperature, it gave a median 0.8 of the measured value, and 0.65 to 1.1 for eight in ten. About a quarter of those were measured as diffusivities, which we multiplied by our own heat capacities. For 19 oxide and nitride films the median was 0.8 too, but that range was 0.5 to 1.6, and it predicted the changes between one laboratory's films no better than assuming none. In–Zn and In–Ga–Zn oxides read 0.45 to 0.75, and no oxide of Hf or Zr could be checked. Other temperatures are nearly unchecked, and the cold values can be much lower still, as Si₃N₄'s was at 100 K.", "cautions": ["Some of these results are doubtful; see the notes after them."], "at_300_k_w_per_m_k": 0.761, "along_x_y_and_z_at_300_k_w_per_m_k": [0.832, 0.743, 0.709], "by_temperature_w_per_m_k": {"100 K": 0.381, "150 K": 0.523, "200 K": 0.629, "250 K": 0.705, "300 K": 0.761, "400 K": 0.833, "500 K": 0.873, "600 K": 0.898}, "notes_on_the_results": {"cautions": ["In this cell, some interpolated modes away from Γ are imaginary, and are left out."]}}, "dielectric_response": {"method": "Perturbation theory in r²SCAN+rVV10 by our DFT code, on a shifted 2×2×2 mesh, with the ions' part from the harmonic modes at Γ. One soft mode can dominate that part in a cell.", "known_error": "These weren't themselves checked against measurements. In 356 oxide cells both constants were a median 2% above those of a method in VASP, whose static constant erred by about 25% against measured oxides. That one was 1.6 to 1.8 times too high for five of nine films with much La or Zr, and only 0.4 to 0.6 of the four highest measured constants, those of Nb₂O₅, SrTa₂O₆, LaLuO₃ and a bismuth borate.", "electronic_dielectric_constant": 4.56, "static_dielectric_constant": 33.3, "mean_born_charges_e": {"Ba": 2.93, "O": -2.49, "Ta": 6.0, "Ti": 5.0}}, "run_times": ["r²SCAN+rVV10 relaxation, perturbation theory with a field and Allen–Feldman sums in our DFT code (97 atoms): 554 s on 16 vCPUs (AMD EPYC)."]}